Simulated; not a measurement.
{"material": "antimonene on ZrNBr", "family": "stacked monolayers of unlike semiconductors", "design": {"first": "ZrNBr", "second": "antimonene"}, "what": "The band offsets of one monolayer on another. The barrier for an electron is the second sheet's conduction edge less the first's, and for a hole the first's valence edge less the second's. Where a sheet's two faces are of different elements, the one named last faces the other sheet. A polar sheet's free structure may be given either way up. No sheet's stability was tested. Structures are Cartesian, in Å.", "method": "Each free sheet is relaxed in r²SCAN+rVV10 within its structure type, after a rough relaxation in PBEsol. Its band edges against the vacuum are HSE06's, with r²SCAN's shift by spin–orbit coupling. A slightly strained common cell, relaxed in r²SCAN+rVV10, adds the dipole that joining makes. It stands for a twisted or incommensurate stack, on which the spacing and binding depend. The sheets' mixing of states and screening of each other are left out, as are excitons, and an alloy is one ordered cell. All is in VASP, without spin polarisation.", "check_against_measurements": {"summary": "No barrier for electrons was scored against a measurement in this family. Five between dichalcogenides of Mo, W or Pt were missed by 0.07 eV on average (Baranowski 2017, Li 2021, Catanzaro 2023, Zhao 2024, Zhang 2025). The one that was found for another sheet, from MoS₂ into BN, is converted from two measurements for holes that disagree (Xing 2020, Huberich 2026), and the calculation is 1.3 eV under their mean. The barrier for holes failed its check, mostly through doubtful measurements that it missed by up to 2.8 eV, as from WSe₂ into SnS₂ (Zribi 2019). It was 0.4 to 0.5 eV too small into BN from three dichalcogenides (Ulstrup 2019, Sushko 2020, Magorrian 2022), and 0.4 too large from MoSe₂ into PbI₂ (Xiao 2020). From WS₂ into GaS it is 0.97 eV, against 0.58 for stoichiometric GaS and 0.92 for a sulphur-poor film (Lu 2021). The least change below is a guess from those misses. No binding energy was checked.", "properties": {"barrier for electrons": {"bar": "unchecked", "least_change_taken_as_resolved": "0.6 eV"}}, "failed": {"barrier for holes": "an error in a change of 1.12 eV, against a bar of 0.35 and 1.07 for predicting no change, mostly through three doubtful measurements among nine"}}, "first": {"name": "ZrNBr", "formula": "ZrNBr", "structure_type": "like β-ZrNCl", "edges_against_the_facing_vacuum_eV": {"r2SCAN": {"valence": -6.582, "conduction": -4.626}, "HSE06": {"valence": -6.989, "conduction": -4.391}, "HSE06_with_spin_orbit_shift": {"valence": -6.968, "conduction": -4.389}}, "edges_in_this_cell's_zone": ["0.15 Å⁻¹ from Γ", "K"], "gap_eV": 2.579, "least_direct_gap_eV": 3.064, "vacuum_rise_from_far_to_facing_side_eV": -0.0, "before_relaxing": {"symbols": ["Br", "Zr", "N", "N", "Zr", "Br"], "cell": [[3.62, 0.0, 0.0], [-1.81, 3.135012, 0.0], [0.0, 0.0, 20.678366]], "positions": [[1.81, 1.045004, 7.0], [0.0, 0.0, 9.039183], [-0.0, 2.090008, 9.489183], [0.0, 0.0, 11.189183], [-0.0, 2.090008, 11.639183], [1.81, 1.045004, 13.678366]]}, "relaxed": {"symbols": ["Br", "Zr", "N", "N", "Zr", "Br"], "cell": [[3.643729, 0.0, 0.0], [-1.821864, 3.155562, 0.0], [0.0, 0.0, 20.557215]], "positions": [[1.821864, 1.051854, 7.0], [0.0, -0.0, 8.977796], [0.0, 2.103708, 9.415787], [0.0, -0.0, 11.141428], [0.0, 2.103708, 11.579419], [1.821864, 1.051854, 13.557215]]}}, "second": {"name": "antimonene", "formula": "Sb", "structure_type": "a buckled honeycomb", "edges_against_the_facing_vacuum_eV": {"r2SCAN": {"valence": -5.048, "conduction": -3.543}, "HSE06": {"valence": -5.178, "conduction": -3.441}, "HSE06_with_spin_orbit_shift": {"valence": -4.907, "conduction": -3.442}}, "edges_in_this_cell's_zone": ["Γ", "0.59 Å⁻¹ from Γ"], "gap_eV": 1.466, "least_direct_gap_eV": 1.919, "vacuum_rise_from_far_to_facing_side_eV": -0.0, "before_relaxing": {"symbols": ["Sb", "Sb"], "cell": [[4.292, 0.0, 0.0], [-2.146, 3.716981, 0.0], [0.0, 0.0, 15.506512]], "positions": [[0.0, 0.0, 7.0], [0.0, 2.477987, 8.506512]]}, "relaxed": {"symbols": ["Sb", "Sb"], "cell": [[4.071427, 0.0, 0.0], [-2.035714, 3.525959, 0.0], [0.0, 0.0, 15.631252]], "positions": [[0.0, 0.0, 7.0], [0.0, 2.35064, 8.631252]]}}, "alignment": "type II, with electrons in ZrNBr and holes in antimonene, 0.40 eV apart", "barriers_from_first_into_second_eV": {"electron": 1.067, "hole": -2.181}, "stack": {"principal_strains": [[-0.016, -0.016], [0.0168, 0.0168]], "spacing_A": 3.696, "rigid_binding_meV_per_A2": 11.33, "rise_of_second_sheet_by_the_dipole_eV": 0.12, "before_relaxing": {"symbols": ["Br", "Zr", "N", "N", "Zr", "Br", "Br", "Zr", "N", "N", "Zr", "Br", "Br", "Zr", "N", "N", "Zr", "Br", "Br", "Zr", "N", "N", "Zr", "Br", "Sb", "Sb", "Sb", "Sb", "Sb", "Sb"], "cell": [[7.170655, 0.0, 0.0], [-3.585327, 6.20997, 0.0], [0.0, 0.0, 26.085467]], "positions": [[1.792663, 1.034995, 7.0], [0.0, 0.0, 8.977796], [-0.0, 2.06999, 9.415787], [0.0, 0.0, 11.141428], [-0.0, 2.06999, 11.579419], [1.792663, 1.034995, 13.557215], [-1e-06, 4.13998, 7.0], [-1.792664, 3.104985, 8.977796], [-1.792664, 5.174975, 9.415787], [-1.792664, 3.104985, 11.141428], [-1.792664, 5.174975, 11.579419], [-1e-06, 4.13998, 13.557215], [5.377991, 1.034995, 7.0], [3.585328, 0.0, 8.977796], [3.585327, 2.06999, 9.415787], [3.585328, 0.0, 11.141428], [3.585327, 2.06999, 11.579419], [5.377991, 1.034995, 13.557215], [3.585327, 4.13998, 7.0], [1.792664, 3.104985, 8.977796], [1.792664, 5.174975, 9.415787], [1.792664, 3.104985, 11.141428], [1.792664, 5.174975, 11.579419], [3.585327, 4.13998, 13.557215], [3.895328, 2.23999, 19.085467], [2.700218, 0.17, 17.454215], [0.31, 4.30998, 19.085467], [-0.88511, 2.23999, 17.454215], [0.31, 0.17, 19.085467], [2.700218, 4.30998, 17.454215]]}, "relaxed": {"symbols": ["Br", "Zr", "N", "N", "Zr", "Br", "Br", "Zr", "N", "N", "Zr", "Br", "Br", "Zr", "N", "N", "Zr", "Br", "Br", "Zr", "N", "N", "Zr", "Br", "Sb", "Sb", "Sb", "Sb", "Sb", "Sb"], "cell": [[7.170655, 0.0, 0.0], [-3.585327, 6.20997, 0.0], [0.0, 0.0, 25.958221]], "positions": [[1.792971, 1.034979, 7.000029], [-8.7e-05, 0.000208, 8.99626], [0.000784, 2.069778, 9.454224], [-0.000461, 0.000337, 11.193241], [0.000199, 2.069958, 11.650174], [1.786155, 1.040754, 13.644099], [2.5e-05, 4.140076, 7.000169], [5.378611, 3.104805, 8.996499], [-1.793041, 5.174658, 9.454516], [5.379819, 3.104101, 11.193751], [-1.79271, 5.174865, 11.649036], [0.001797, 4.141415, 13.65591], [5.377995, 1.035182, 7.000079], [3.585266, -0.000128, 8.996591], [3.585554, 2.070169, 9.454784], [3.584651, -0.000397, 11.19422], [3.585413, 2.070084, 11.648374], [5.374463, 1.029534, 13.648978], [3.585285, 4.139974, 7.0], [1.792499, 3.105225, 8.996454], [1.792434, 5.17546, 9.454375], [1.792353, 3.10571, 11.193771], [1.792742, 5.175146, 11.649601], [3.593803, 4.138548, 13.636476], [3.896731, 2.239019, 18.945219], [2.705317, 0.16343, 17.34099], [0.306963, 4.308936, 18.958221], [-0.881051, 2.245271, 17.338026], [0.310583, 0.171504, 18.945896], [2.690168, 4.311043, 17.347919]]}}, "run_times": ["r²SCAN+rVV10 relaxation of a free sheet in VASP, on 9×9 k-points (6 atoms): 498 s on 16 vCPUs (Intel Xeon).", "r²SCAN and HSE06 bands of a free sheet in VASP, on 18×18 k-points (6 atoms): 741 s on 16 vCPUs (Intel Xeon).", "r²SCAN bands of a free sheet with spin–orbit coupling in VASP, on 36×36 k-points (6 atoms): 809 s on 16 vCPUs (AMD EPYC).", "r²SCAN+rVV10 relaxation of a free sheet in VASP, on 8×8 k-points (2 atoms): 122 s on 16 vCPUs (AMD EPYC).", "r²SCAN and HSE06 bands of a free sheet in VASP, on 12×12 k-points (2 atoms): 105 s on 16 vCPUs (AMD EPYC).", "r²SCAN bands of a free sheet with spin–orbit coupling in VASP, on 24×24 k-points (2 atoms): 168 s on 16 vCPUs (AMD EPYC).", "r²SCAN+rVV10 search for the stack's spacing in VASP, on 3×3 k-points (30 atoms): 1,418 s on 16 vCPUs (AMD EPYC).", "r²SCAN+rVV10 relaxation of the stack in VASP, on 3×3 k-points (30 atoms): 850 s on 16 vCPUs (AMD EPYC).", "r²SCAN+rVV10 energy and dipole of the stack in VASP, on 3×3 k-points (30 atoms): 272 s on 16 vCPUs (AMD EPYC).", "r²SCAN+rVV10 energy and dipole of the stack's lower sheet in VASP, on 3×3 k-points (24 atoms): 290 s on 16 vCPUs (AMD EPYC).", "r²SCAN+rVV10 energy and dipole of the stack's upper sheet in VASP, on 3×3 k-points (6 atoms): 101 s on 16 vCPUs (AMD EPYC)."]}